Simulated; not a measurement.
{"formula": "CuAu4Al3", "space_group": "I4/mmm", "property": "plasma frequency and Fermi velocity", "method": {"name": "r²SCAN", "program": "The DFT code and BoltzTraP2 26.3.1", "known_error": "In our tests on 28 metals, its plasma frequencies missed the measured ones by 13% in the median and were mostly too high, most of all in the magnets Fe and FeSn, at 1.7 and 2.6 times the measured."}, "notes": ["BoltzTraP2 interpolated the bands from 990 irreducible k-points. The sums over the Fermi surface are at 300 K, without spin–orbit coupling. The plasma frequency is Drude's, unscreened. All electrons are taken to have one mean free path λ, which isn't calculated. Correlations that make electrons heavier are left out."], "structure": {"cell": {"a": 4.532, "c": 12.121}, "sites": [["Cu", "2a", 0, 0, 0], ["Au", "8g", 0, 0.5, 0.1256], ["Al", "2b", 0, 0, 0.5], ["Al", "4e", 0, 0, 0.2445]], "relaxed_in": "r²SCAN", "starting_structure": "a calculated one from the Alexandria database"}, "values": {"plasma_frequency_eV": 7.12, "rms_fermi_velocity_1e5_m_per_s": 12.0, "resistivity_times_mean_free_path_1e-16_ohm_m2": 12.3, "lowest_plasma_frequency_eV": 5.75, "highest_plasma_frequency_eV": 7.72, "resistivity_times_mean_free_path_along_best_axis_1e-16_ohm_m2": 10.9, "resistivity_times_mean_free_path_along_worst_axis_1e-16_ohm_m2": 16.7}, "ground_state": {"method": "r²SCAN", "program": "dft", "energy_above_hull_meV_per_atom": 68, "magnetic_order": "none"}, "notes_on_the_results": {"notes": ["The plasma frequency is 7.72 eV in the ab plane and 5.75 along c, with a root mean square of 7.12. On their own k-mesh, these sums have 0.21 states per eV and atom at the Fermi level.", "The resistivity times λ is 10.9 × 10⁻¹⁶ Ω m² in the ab plane and 16.7 along c, with a harmonic mean of 12.3."]}, "run_times": {"this_property": ["r²SCAN single point with band energies, 2 runs (8 atoms, 400 k-points): 9 s (bands at 65 k-points) and 13 s (bands at 153 k-points) on 4 vCPUs (AMD EPYC).", "r²SCAN single point with band energies, 5 runs (8 atoms, 400 k-points): from 11 s (bands at 387 k-points) to 19 s (bands at 990 k-points) on 16 vCPUs (AMD EPYC), summing to 69 s.", "BoltzTraP2, band interpolation and Boltzmann transport, 4 runs (8 atoms, 5 bands): from 9 s (387 irreducible k-points) to 14 s (990 irreducible k-points) on 4 vCPUs (Intel Xeon), summing to 45 s.", "Together these used 23 vCPU-minutes."]}}